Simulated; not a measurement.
{"formula": "PdCuAu2", "space_group": "P4/mmm", "property": "orbital make-up of the electronic states", "method": {"name": "r²SCAN, with Löwdin's projections of the states", "program": "our DFT code", "known_error": "In our tests on 61 crystals, our DFT code and VASP agreed within 0.05 eV on a centre and 1 point on a share nine times in ten, but another choice of orbitals often changes a share by 10 to 60% of itself, and typically moves a centre by 0.1 eV, or by 0.3 for an early metal's d and 0.7 for a metal's p."}, "notes": ["Our DFT code projects the states on free atoms' orbitals, made orthogonal by Löwdin's method, and our own script averages over energy, so counts and shares are approximate.", "A shell's centre is the mean energy of the middle 80% of its filled states, over all its element's atoms, and its marks are the means around their 10% and 90% points. Its count includes its share of the bonds, so a formally empty shell has one too.", "Energies are from the Fermi level, and states are counted down to −12 eV. A shell may have gaps between its marks, so its centre is a mean and needn't be a level. Weight in a distant band can pull a mark far out, and the centre too.", "Densities of states are of both spins, and are converged to about 5%, except beside narrow peaks and in dips. Those at the Fermi level are averaged over about 0.1 eV, so beside a steep edge they take in its tail.", "These states are calculated without spin–orbit coupling, which would split Au 5d."], "caution": "Some of these results are doubtful; see the notes after them.", "structure": {"cell": {"a": 2.933, "c": 7.132}, "sites": [["Pd", "1a", 0, 0, 0], ["Cu", "1b", 0, 0, 0.5], ["Au", "2h", 0.5, 0.5, 0.2669]], "relaxed_in": "r²SCAN", "starting_structure": "a calculated one from the Alexandria database"}, "values": {"filled_shells": {"Pd 4d": {"electrons_per_atom": 9.5, "centre_eV": -2.13, "lower_mark_eV": -4.9, "upper_mark_eV": -0.8}, "Cu 3d": {"electrons_per_atom": 9.8, "centre_eV": -2.41, "lower_mark_eV": -4.6, "upper_mark_eV": -1.6}, "Au 5d": {"electrons_per_atom": 9.7, "centre_eV": -4.37, "lower_mark_eV": -6.0, "upper_mark_eV": -1.8}}, "states_at_the_fermi_level_per_eV_per_atom": 0.27, "mean_states_per_eV_per_atom_in_ranges_from_the_fermi_level": {"−1.5 to 0 eV": 1.02, "−0.3 to 0 eV": 0.33, "0 to 0.3 eV": 0.27, "0 to 1.5 eV": 0.27}, "shares_at_the_fermi_level_percent": {"Pd 4d": 27, "Au 5d": 16, "Cu 3d": 9, "the rest": 48}, "states_at_the_fermi_level_per_eV_per_atom_of_its_element": {"Pd 4d": 0.29, "Cu 3d": 0.093, "Au 5d": 0.086}}, "ground_state": {"method": "r²SCAN", "program": "our DFT code", "energy_above_hull_meV_per_atom": 13, "magnetic_order": "none"}, "notes_on_the_results": {"notes": ["Within 1.5 eV of the Fermi level the density of states, per eV and atom and averaged over about 0.1 eV, is highest (1.86) at −0.95 eV. It stays above half of that from −2.98 to −0.68 eV, which reaches beyond those 1.5 eV. Within 1.5 eV of the Fermi level it is lowest (0.26) at +0.50 eV.", "The rest of the states lies in shells that aren't named, such as most elements' outer s, or in no orbital, as between the atoms. At the Fermi level it is so large that the named shells are a poor description. Most metals' empty p shells aren't projected on, so their neighbours' counts and shares take in part of that weight."]}, "run_times": {"this_property": ["Our DFT code, r²SCAN single point with density of states (4 atoms, 720 k-points, 4,356-point k-mesh for the density of states): 37 s on 4 vCPUs (Intel Xeon)."]}}